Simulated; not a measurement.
{"formula": "Mg2NiSi2", "space_group": "C2/m", "property": "plasma frequency and Fermi velocity", "method": {"name": "r²SCAN", "program": "The DFT code and BoltzTraP2 26.3.1", "known_error": "In our tests on 28 metals, its plasma frequencies missed the measured ones by 13% in the median and were mostly too high, most of all in the magnets Fe and FeSn, at 1.7 and 2.6 times the measured."}, "notes": ["BoltzTraP2 interpolated the bands from 946 irreducible k-points. The sums over the Fermi surface are at 300 K, without spin–orbit coupling. The plasma frequency is Drude's, unscreened. All electrons are taken to have one mean free path λ, which isn't calculated. Correlations that make electrons heavier are left out."], "values": {"plasma_frequency_eV": 4.77, "rms_fermi_velocity_1e5_m_per_s": 6.93, "resistivity_times_mean_free_path_1e-16_ohm_m2": 15.8, "lowest_plasma_frequency_eV": 3.84, "highest_plasma_frequency_eV": 5.65, "resistivity_times_mean_free_path_along_best_axis_1e-16_ohm_m2": 11.6, "resistivity_times_mean_free_path_along_worst_axis_1e-16_ohm_m2": 22.0}, "structure": {"cell": {"a": 9.496, "b": 4.009, "c": 9.356, "beta": 117.81}, "sites": [["Mg", "4i", 0.0018, 0, 0.3276], ["Mg", "4i", 0.1919, 0, 0.1077], ["Ni", "4i", 0.2755, 0, 0.641], ["Si", "4i", 0.3553, 0, 0.4397], ["Si", "4i", 0.4876, 0, 0.1204]], "relaxed_in": "r²SCAN", "starting_structure": "a calculated one from the Open Quantum Materials Database"}, "ground_state": {"method": "r²SCAN", "program": "dft", "energy_above_hull_meV_per_atom": 26, "magnetic_order": "none"}, "notes_on_the_results": {"notes": ["The plasma frequency is 5.65 eV along b, 4.65 at 11° from the normal to the bc plane and 3.84 at 11° from c, with a root mean square of 4.77. On their own k-mesh, these sums have 0.29 states per eV and atom at the Fermi level.", "The resistivity times λ is 11.6 × 10⁻¹⁶ Ω m² along b, 17.0 at 11° from the normal to the bc plane and 22.0 at 11° from c, with a harmonic mean of 15.8."]}, "run_times": {"this_property": ["r²SCAN single point with band energies, 5 runs (10 atoms, 300 k-points): from 8 s (bands at 148 k-points) to 16 s (bands at 946 k-points) on 16 vCPUs (AMD EPYC), summing to 61 s.", "BoltzTraP2, band interpolation and Boltzmann transport, 3 runs (10 atoms, 5 bands): from 7 s (148 irreducible k-points) to 11 s (946 irreducible k-points) on 4 vCPUs (AMD EPYC), summing to 26 s.", "Together these used 18 vCPU-minutes."]}}